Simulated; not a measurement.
{"formula": "Ni5As", "space_group": "Cmmm", "property": "optical response and colour of a metal", "method": {"name": "r²SCAN", "program": "dft", "known_error": "In our tests on 21 metals, its reflectance near 633 nm missed the measured one by 4 percentage points in the median, but by 19 to 28 in copper, TiN and AuAl₂, and in an earlier test by 38 in VN."}, "notes": ["The spectrum is that of independent particles, without local fields or spin–orbit coupling. The free electrons' damping isn't calculated, but taken as 0.1 eV. The transitions between bands are smeared by 0.1 eV, and their lifetimes, which would smooth peaks and dips, are left out.", "A reflectance is a flat surface's at normal incidence, and the colour is that of its mirror reflection in daylight. They and ε are means over polarisations. The film is free-standing and has that mean ε, and the sunlight is AM1.5G. The sphere is far smaller than the wavelength, and a value for a range is a mean over photon energy.", "These are the figures of the magnetic order that is given, and can change much with that order. The plasma energy and colour can be far off if the moments are false.", "The lowest plasmon is taken as the first energy at which ε₁ rises through zero with an ε₂ under 2, or under 5 if that zero is sharp. The strongest peak of energy loss can lie far higher. Over 8 eV ε₁ often grazes zero, so the plasmon can be many eV wide, and another zero could have counted. Its energy hasn't been tested against measurement."], "caution": "The crystal's structure or ground state is in some doubt; see the notes after the results.", "values": {"unscreened_plasma_energy_of_free_electrons_eV": 4.15, "least_unscreened_plasma_energy_over_polarisations_eV": 3.77, "polarisation_of_plasmon_and_onset": "along c", "lowest_plasmon_eV": 18.4, "interband_onset_eV": null, "reflectance_percent": {"450 nm": 61, "550 nm": 66, "633 nm": 66, "650 nm": 66}, "permittivity_at_633_nm": {"ε1": -10, "ε2": 24}, "interband_ε2": {"0.5 eV": 82, "0.75 eV": 79, "1 eV": 53, "1.25 eV": 42, "1.5 eV": 32, "2 eV": 23, "3 eV": 9.9, "5 eV": 7.9}, "plasmonic_quality_−ε1/ε2_at_633_nm": 0.42, "colour_CIELAB": {"L*": 85, "a*": -1, "b*": 3, "C*": 4}, "sunlight_absorbed_by_an_opaque_piece_percent": 33, "daylight_through_a_10_nm_film_percent": 20, "width_of_hyperbolic_range_eV": 0.0, "absorption_of_a_small_sphere_in_water_um2_per_um3": {"400 to 700 nm": 16, "700 to 1350 nm": 3.7}, "mean_interband_ε2_from_800_to_2500_nm": 56}, "structure": {"cell": {"a": 3.552, "b": 10.494, "c": 3.536}, "sites": [["Ni", "2a", 0, 0, 0], ["Ni", "4i", 0, 0.3312, 0], ["Ni", "4j", 0, 0.1659, 0.5], ["As", "2c", 0.5, 0, 0.5]], "relaxed_in": "r²SCAN", "starting_structure": "a calculated one from the Alexandria database"}, "ground_state": {"method": "r²SCAN", "program": "dft", "energy_above_hull_meV_per_atom": 61, "magnetic_order": "ferromagnetic"}, "notes_on_the_results": {"notes": ["The free electrons' plasma energy is 4.15 eV (4.0 along a, 3.8 along b and 4.6 along c). The plasmon is given for light polarised along c, where the crystal conducts best. That polarisation's ε₁ first rises through zero at 4.03 eV, but with an ε₂ of 6.9 that is too damped to count as a plasmon. The lowest zero that is sharp, or has little loss, is the plasmon at 18.40 eV.", "For light polarised along c, the ε₂ of the transitions between bands is already over 1 at 0.3 eV, the lowest energy that is looked at, so no onset is given. A clear window, in which it stays under 1 just above the plasmon, is looked for only where the plasmon lies under 5 eV.", "At 633 nm, depending on the polarisation, it reflects 65% along a, 67% along b and 64% along c, a contrast of 3 points.", "The absorption of a small sphere of it in water has no strong, clear peak between 0.5 and 5 eV, but rises to 54 μm² per μm³ by 5 eV. The sphere's plasmon needs ε₁ near −3.5 and a small ε₂.", "From 5.63 eV to 6.52 eV, ε₁ is negative for one polarisation and positive for another, and that is the widest of several such stretches. But to count as hyperbolic it has to be larger in size than ε₂ in both, and no such range is 0.05 eV wide. Within that stretch it comes nearest at 5.96 eV, where ε is 0.45 + 6.7i along a, −1.8 + 7.1i along b and −0.08 + 6.5i along c.", "The remaining notes are on the crystal's structure and ground state.", "DFT often gives a metal weak moments that the real one lacks, so this one's may not be real."]}, "run_times": {"this_property": ["r²SCAN single point with independent-particle optics (6 atoms, 1,344 k-points, 672-point k-mesh for the optics, 103 bands, k·p interpolation between the k-points, spin-polarised): 1.9 min on 4 vCPUs (Intel Xeon)."]}}